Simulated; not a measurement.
{"formula": "NiCo5O12", "space_group": "P-1", "property": "band gap and magnetic moments under pressure", "method": {"name": "r²SCAN+U+rVV10 (U = 2.4 eV on Ni and 2.3 eV on Co), from cells of slightly less and more volume with the shape and atoms relaxed, at 0 K", "program": "dft", "known_error": "In our tests of r²SCAN on nine mostly stiff crystals without moments, the gap's dE/d ln V was on average 1.0 eV from the measured one and its dE/dP 7 meV per GPa, though a soft crystal's error per GPa can be many times that, and those tests say nothing of a magnet's slopes."}, "notes": ["Its molecules, chains or layers are only weakly bound to one another, so the modulus, and any slope per GPa, is rough.", "The remaining notes are on the crystal's structure and ground state.", "The crystal's structure is within 0.1 Å of space group C2/m.", "In our tests on oxides, the gap in r²SCAN with a U missed measured ones by 0.5 eV on average, and was about as often too wide as too narrow.", "r²SCAN+U+rVV10 can choose the wrong magnetic order, or give one to a crystal that really has none.", "With a U, an order of the d orbitals can distort a crystal far more than it really does."], "structure": {"cell": {"a": 4.837, "b": 4.837, "c": 8.832, "alpha": 79.57, "beta": 84.75, "gamma": 60.48}, "sites": [["Ni", "1a", 0, 0, 0], ["Co", "1g", 0, 0.5, 0.5], ["Co", "2i", 0.3335, 0.3335, 0], ["Co", "2i", 0.3333, 0.8334, 0.5], ["O", "2i", 0.0002, 0.8689, 0.3927], ["O", "2i", 0.0005, 0.7025, 0.8932], ["O", "2i", 0.3302, 0.6339, 0.1076], ["O", "2i", 0.3331, 0.0351, 0.8932], ["O", "2i", 0.333, 0.4645, 0.6074], ["O", "2i", 0.3336, 0.2022, 0.3926]], "relaxed_in": "r²SCAN+U+rVV10 (U = 2.4 eV on Ni and 2.3 eV on Co)", "starting_structure": "a calculated one from the Materials Project"}, "values": {"gap_slope_with_pressure_meV_per_GPa": -37.9, "gap_slope_with_log_volume_eV": 1.76, "least_direct_gap_slope_with_log_volume_eV": null, "log_moment_slope_with_log_volume": 0.26, "hydrostatic_bulk_modulus_GPa": 46.3}, "ground_state": {"method": "r²SCAN+U+rVV10", "program": "dft", "energy_above_hull_meV_per_atom": 193, "band_gap_eV": 1.33, "magnetic_order": "antiferromagnetic"}, "notes_on_the_results": {"notes": ["With 2% less and more volume (steps of 0.02 in ln V), and the shape and atoms relaxed, in the same magnetic order, the pressure changes by +1.05 and −0.80 GPa, which is a bulk modulus of 46.3 GPa. Each 1% of volume changes a by 0.06%, b by 0.06% and c by 0.86%, and the angles too.", "The r²SCAN+U+rVV10 gap changes by −36 meV when squeezed and by +35 meV when stretched, so dE/d ln V is 1.76 eV and dE/dP is −37.9 meV per GPa.", "The least direct gap is given no slope, since the cell folds the bands of a smaller one.", "The integral of the spin density's size, which is 0.37 μB per atom, changes by −0.53% when squeezed and by +0.50% when stretched, so d ln m/d ln V is 0.26.", "The remaining notes are on the crystal's structure and ground state.", "The crystal's relaxation began in space group C2/m with 18 atoms in the primitive cell, and didn't keep that symmetry."]}, "run_times": {"this_property": ["r²SCAN+U+rVV10 relaxation in a fixed cell, 9 runs (36 atoms, 120 k-points, spin-polarised): from 64 s (1 step) to 2.5 min (4 steps) on 16 vCPUs (AMD EPYC), summing to 16 min.", "r²SCAN+U+rVV10 single point with band energies, 3 runs (36 atoms, 120 k-points, bands at 79 k-points, spin-polarised): 71 s to 1.7 min each on 16 vCPUs (AMD EPYC), summing to 4.2 min.", "Together these used 5.5 vCPU-hours."]}}